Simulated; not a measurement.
{"formula": "YCo9Ge4", "space_group": "I4/mcm", "property": "Bader charges", "method": {"name": "r²SCAN, with Bader's analysis of the density", "program": "our DFT code", "known_error": "In our tests on over 100 crystals, our DFT code's and VASP's mean charges of an element differed by 0.01 e in the median, and by about 0.3 e at most, in perchlorates, where our DFT code's match a calculation with all the electrons."}, "notes": ["Sites are numbered by element in the order of the structure's list, and are given only where an element's atoms differ by 0.05 e or more.", "A Bader charge is not an oxidation state: in a salt it's usually smaller, and in an alloy it also counts how the atoms share the space.", "Our own script averages the atoms' charges, and gives any maximum of the density on a bond between two like atoms of a non-metal or metalloid to those atoms.", "Electrons between the atoms, as in an electride, count as an atom's unless the density has a maximum there.", "The remaining notes are on the crystal's structure and ground state.", "r²SCAN puts the magnetic metals Cr, Fe and Co too low in energy beside many of their compounds, so one that has been made can seem unstable, most of all where that element is among its competing phases.", "r²SCAN can give a metal moments that are too large, or that the real one lacks, and can choose the wrong order."], "caution": "The crystal's structure or ground state is in some doubt; see the notes after the results.", "structure": {"cell": {"a": 7.798, "c": 11.93}, "sites": [["Y", "4a", 0, 0, 0.25], ["Co", "4d", 0, 0.5, 0], ["Co", "16k", 0.0649, 0.1972, 0], ["Co", "16l", 0.1237, 0.6237, 0.3225], ["Ge", "16l", 0.1718, 0.6718, 0.1295]], "relaxed_in": "r²SCAN", "starting_structure": "a guess, made by putting other elements into another crystal's structure, and relaxing or resizing it with learned potentials"}, "values": {"mean_charges_e": {"Y": 1.81, "Co": -0.11, "Ge": -0.2}, "charges_of_unlike_sites_e": {"Co1": -0.06, "Co2": -0.06, "Co3": -0.18}, "mean_basin_volumes_Å3": {"Y": 15.2, "Co": 11.9, "Ge": 14.8}}, "ground_state": {"method": "r²SCAN", "program": "our DFT code", "energy_above_hull_meV_per_atom": 53, "magnetic_order": "ferromagnetic", "kind_of_order_is_decided_in_this_method": false}, "notes_on_the_results": {"notes": ["The remaining notes are on the crystal's structure and ground state.", "The magnetic order is undecided, since the lowest states are too close to rank with confidence."]}, "run_times": {"this_property": ["Our DFT code, r²SCAN single point with Bader charges (28 atoms, 300 k-points, spin-polarised): 2.1 min on 16 vCPUs (Intel Xeon)."]}}